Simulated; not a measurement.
{"step": "NiCp(NO)* → Ni(Cp)* + NO*", "abbreviations": {"Cp": "cyclopentadienyl, C5H5"}, "face": "Ni₂Al₃(10-11)", "about": "Part of a network of reactions for the thermal atomic layer deposition of Ni2Al3 on itself. The slab was cut from the crystal at rev-vdW-DF2's lattice (a = 4.023, c = 4.895 Å), and is 8.5 Å thick, with its lowest 56% of atoms held and Al outermost. In rev-vdW-DF2 it had the lowest surface energy of 27 endings of 9 low-index faces that aren't polar, each in its smallest cell, at chemical potentials midway between those of the film's equilibria with its two neighbouring solids. In rev-vdW-DF2's tests of this slab with Cl, CO and an adatom, a finer k-mesh than the energies' moved an energy of adsorption by up to 0.01 eV (0.9%), a wider cell (where the site was the same) by 0.01 eV (0.9%), and more held layers by 0.04 eV (2.9%), where the percentages are of those energies' mean size.", "method": "Plane-wave PAW DFT in our DFT code. rev-vdW-DF2 made the structures and vibrations, from starts that learned potentials proposed, and r²SCAN+rVV10, optB88-vdW and RPBE are single points on those structures. optB88-vdW is close kin to rev-vdW-DF2, so their agreement shows little, and RPBE has no dispersion, so it binds large fragments too weakly. A star marks what is adsorbed. Each fragment is alone in its cell on a clean face, where a film that grows is crowded and rough. Energies are electronic, with no zero-point energy unless they say so. The slab is Al60Ni30, with its lowest 50 atoms held, in a cell of 1.21 nm² by 27.5 Å, with a dipole correction. Its k-mesh is 2×2 shifted for structures and 3×3 for energies, which are extrapolated from a Gaussian smearing of 0.2 eV. Each energy had a search for lower electronic states. rev-vdW-DF2's also tested for a magnet, and the other methods have spin only where it found one. Wavenumbers are with the slab held still, so by the reduced mass the stretch of a bond to one of its atoms is too low, by up to about half where that atom is much the lighter. Reactants and products are each at their lowest found, and apart, from runs that aren't among those timed here. For a metal complex that any cycle doses, a whole silane, H2, O2, O3 and N2O, that is only among the forms in which it lands from the gas. Free molecules and solids were relaxed in rev-vdW-DF2 too, in cells and meshes of their own, and each method has one cutoff for them and the slab. Atoms count as bonded within 1.22 times the sum of their covalent radii plus 0.1 Å, and hollows of different stacking aren't told apart.", "search": "The learned potential PET-MAD began 18 scans and 40 guesses with the bonds half made, and refined the lowest, which it also tried at 24 other places. Another learned potential climbed from 32 copies of the lowest tops. DFT tried 1 of the lowest paths, and a lower one may exist. Moves between sites and conformers are taken to be faster than the step. One calculator jumped between all these structures, which is the likely cause of any warning on its trajectory's energy.", "known_errors": ["Against 15 barriers of small molecules on Ru, Rh, Ir and NiAl, derived from measurements (three are those of functionals that match molecular beams, one of them RPBE), the mean absolute error was 0.41 eV (46% of the mean size) in rev-vdW-DF2, 0.50 (55%) in r²SCAN+rVV10, 0.35 (39%) in optB88-vdW and 0.16 (18%) in RPBE. On average rev-vdW-DF2 put the 7 from the gas 0.56 eV (77%) too low, the 5 splittings on the surface 0.29 eV (31%) too low and the 3 recombinations 0.28 eV (22%) too high. In rev-vdW-DF2, 29 differences between them of over 0.2 eV (0.87 on average) were 58% off, and 86% had the right sign. So rev-vdW-DF2 missed our pass mark (0.2 eV and 25%, with differences under 50% off and 85% right in sign). RPBE met it. Trends between faces are barely tested. No measured case had a halogen, a precursor or a large ligand, or was on Mo or a silicide.", "In all 26 whole reactions that were checked against tabulated enthalpies (of metal halides, carbonyls and RuO₄), all four methods put the way from the gaseous precursor to the film too far uphill, by a mean 1.6 to 1.9 eV a molecule (47% to 57% of the mean size). Their spread doesn't show this error, and how it's shared among the steps is unknown.", "A random 162 steps were searched again on PET-MAD alone, about three times as hard and from another seed. In rev-vdW-DF2 its top was over 0.1 eV lower (about 14% of a typical barrier) in 24, and that much higher in 11. Only 10 of the lower ones were converged saddles that lead to the products, and those were at most 0.5 eV lower.", "As a test of the program alone, VASP made r²SCAN+rVV10 single points on the same structures for 1099 steps of smaller fragments without spin. Its barriers differed from our DFT code's by a mean 0.004 eV (0.6% of their mean size), and by at most 0.03."], "outcome": "On the lowest proposed path DFT couldn't converge this step's saddle, so the barrier is only an estimate, which may be too high or too low. The top is no stationary point: DFT relaxed it with its reacting coordinates held where PET-MAD's path was highest, and with springs on any other bond within the adsorbate that was about to part. ", "reaction_energy_eV": {"rev-vdW-DF2": -2.36, "r²SCAN+rVV10": -2.59, "optB88-vdW": -2.36, "RPBE": -2.24, "range": "0.35 eV, 15% of their mean size (0.23 eV without RPBE)", "signs": "agree"}, "in_rev-vdW-DF2": {"apart": {"NiCp(NO)*": "Ni to 2 Al; N to 2 Al; O to 1 Al", "Ni(Cp)*": "Ni to 4 Al", "NO*": "N to 2 Al; O to 2 Al"}, "at_the_top": {"bonds_to_the_slab_Å": {"Ni1–Al(s)": [2.29, 2.38], "N12–Al(s)": [1.99, 2.0, 2.2, 2.46], "O13–Al(s)": [1.78]}, "own_bonds_Å": {"Ni1–C2": 2.17, "Ni1–C4": 2.18, "C2–C4": 1.42, "Ni1–C6": 2.15, "C4–C6": 1.42, "Ni1–C8": 2.12, "C6–C8": 1.43, "Ni1–C10": 2.15, "C2–C10": 1.43, "C8–C10": 1.43, "Ni1–N12": 2.0, "N12–O13": 1.54}, "bader_charge_e": -2.8, "bader_charges_e": {"Ni1": -0.16, "C2": -0.1, "C4": -0.07, "C6": -0.1, "C8": -0.14, "C10": -0.15, "N12": -1.35, "O13": -0.95}, "work_function_eV": {"clean": 3.87, "with_it": 3.94}, "largest_move_of_a_slab_atom_Å": 0.57, "wavenumbers_cm-1": "10i 45 64 93 129 150 157 226 261 271 324 401 501 529 563 573 654 765 776 792 810 815 859 867 981 989 1027 1041 1102 1236 1316 1317 1399 1405 3070 3103 3137 3142 3158"}}, "notes": ["Past the top further bonds part, to give Ni(Cp)* + N* + O*, so the path doesn't end at the equation's products, and any backward rate follows only from detailed balance."], "doubts": ["Some of these results are doubtful; see the notes after them."], "notes_on_the_results": {"doubts": ["On PET-MAD the molecule broke as it landed in 25 of 112 tries, so it probably also has a faster way to split than this one."]}, "run_times": ["a search for a fragment's poses with the learned potential PET-MAD (103 atoms): 2,769 s on 16 vCPUs (Intel Xeon).", "a search for a step's saddles with the learned potential PET-MAD (103 atoms): 1,766 s on 16 vCPUs (Intel Xeon).", "rev-vdW-DF2 search for a saddle and its ends in our DFT code, with the learned potential PET-MAD choosing the steps (103 atoms): 3,090 s on 16 vCPUs (AMD EPYC).", "rev-vdW-DF2 relaxation of a slab in our DFT code (90 atoms): 31 s on 16 vCPUs (AMD EPYC).", "rev-vdW-DF2 single point on a slab in our DFT code, with a search for lower electronic states, 3 runs (90 to 103 atoms): 22 to 587 s each on 16 vCPUs (AMD EPYC, Intel Xeon).", "r²SCAN+rVV10 single point on a slab in our DFT code, with a search for lower electronic states, 2 runs (90 to 103 atoms): 209 to 234 s each on 16 vCPUs (Intel Xeon).", "optB88-vdW single point on a slab in our DFT code, with a search for lower electronic states, 2 runs (90 to 103 atoms): 70 to 123 s each on 16 vCPUs (AMD EPYC, Intel Xeon).", "RPBE single point on a slab in our DFT code, with a search for lower electronic states, 2 runs (90 to 103 atoms): 45 to 205 s each on 16 vCPUs (AMD EPYC, Intel Xeon).", "searches for saddles and their ends with a learned potential, and not DFT (103 atoms): 29 s on one shared H100.", "rev-vdW-DF2 force constants of an adsorbate by finite differences in our DFT code, 3 runs (103 atoms): 396 to 603 s each on 16 vCPUs (AMD EPYC, Intel Xeon)."]}